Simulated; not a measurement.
{"formula": "Li4CoF7", "space_group": "Imm2", "property": "effective masses", "method": {"name": "r²SCAN+U without spin–orbit coupling or phonons, as the bare bands' conductivity masses, averaged over each edge's carriers at 300 K", "program": "The DFT code and BoltzTraP2 26.3.1"}, "notes": ["A carrier's mass is the harmonic mean over directions.", "The distance to the next band is the least at one k-point, among the states within 0.1 eV of the edge.", "The masses are averaged over magnetic domains.", "The moments are held in their order, which a real crystal may have lost at 300 K. Another order, even of nearly the same energy, can halve or double a heavy mass.", "Values are capped at 50 mₑ. A heavier mass is only rough, and the interpolation's noise can make it far too light.", "These masses can depend strongly on the U, and with the same U two codes differed by a quarter in one of our tests. Real carriers in such a crystal may hop as small polarons, which are left out.", "The remaining notes are on the crystal's structure and ground state.", "In our tests on five chlorides and bromides, the gap in r²SCAN with a U was up to 1.5 eV too narrow. We have tested no fluoride, whose gap may be several eV too narrow.", "r²SCAN+U can choose the wrong magnetic order, or give one to a crystal that really has none.", "With a U, an order of the d orbitals can distort a crystal far more than it really does."], "caution": "Some of these results are doubtful; see the notes after them.", "values": {"electron_mass_mₑ": "over 50", "electron_masses_by_direction_mₑ": {"along c": "over 50", "along b": "over 50", "along a": "over 50"}, "electron_density_of_states_mass_mₑ": 25, "effective_density_of_conduction_states_at_300_K_per_cm3": 3.2e+21, "distance_to_the_next_conduction_band_of_its_spin_eV": 0.18, "hole_mass_mₑ": 28, "hole_masses_by_direction_mₑ": {"along c": 18, "along b": 37, "along a": 37}, "hole_density_of_states_mass_mₑ": 14, "effective_density_of_valence_states_at_300_K_per_cm3": 1.4e+21, "distance_to_the_next_valence_band_of_its_spin_eV": 0.07}, "structure": {"cell": {"a": 5.786, "b": 5.844, "c": 8.274}, "sites": [["Li", "4c", 0.253, 0, 0], ["Li", "4d", 0, 0.2507, 0.2543], ["Co", "2a", 0, 0, 0.6278], ["F", "2a", 0, 0, 0.3905], ["F", "2a", 0, 0, 0.8643], ["F", "2b", 0, 0.5, 0.375], ["F", "8e", 0.2317, 0.2361, 0.6273]], "relaxed_in": "r²SCAN+U (U = 2.3 eV on Co)", "starting_structure": "a calculated one, made by putting other elements into a structure from the Materials Project or the Crystallography Open Database and relaxing it with the learned potential PET-OMat"}, "ground_state": {"method": "r²SCAN+U", "program": "dft", "energy_above_hull_meV_per_atom": 42, "magnetic_order": "antiferromagnetic"}, "notes_on_the_results": {"notes": ["Electrons: 100 mₑ along c, 250 along b and 250 along a, with a harmonic mean of 170. Their density-of-states mass, with all bands and valleys, is 25.5 mₑ. At the edge's own wavevector, the next band of its spin lies 0.26 eV higher. Among the states within 0.1 eV of the edge, that vertical distance falls to about 0.18 eV.", "The magnetic cell is twice as large as the crystal's primitive cell. That folds the bands, so the next band can be the same one, brought from another wavevector.", "The remaining notes are on the crystal's structure and ground state.", "The crystal's structure is within 0.1 Å of space group F-43m.", "The crystal's relaxation began in space group F-43m with 12 atoms in the primitive cell, and didn't keep that symmetry."], "on_the_method": {"known_error": "We have no test on magnets or on bands as narrow as its electrons' and holes', whose masses depend strongly on the functional and the U, and whose real carriers often hop as small polarons."}}, "run_times": {"this_property": ["r²SCAN+U single point with band energies, 4 runs (24 atoms, 150 k-points, spin-polarised): from 18 s (bands at 50 k-points) to 1.8 min (bands at 320 k-points) on 16 vCPUs, summing to 4.7 min.", "BoltzTraP2, band interpolation and Boltzmann transport (24 atoms, 10 bands, 87 irreducible k-points): 5 s on 4 vCPUs (AMD EPYC).", "Together these used 76 vCPU-minutes."]}}